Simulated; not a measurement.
{"formula": "ZnSbF5", "space_group": "Cc", "property": "band gap", "method": {"name": "HSE06, without phonons or spin–orbit coupling, but for the values that name the coupling", "program": "dft"}, "notes": ["The change that spin–orbit coupling makes to the gap is from HSE06 made self-consistent with it.", "Coordinates of k are in the reciprocal axes of the conventional cell."], "caution": "The crystal's structure or ground state is in some doubt; see the notes after the results.", "values": {"band_gap_eV": 5.38, "gap_type": "indirect", "valence_top_at": "zone-boundary point k = (1, 0, 0)", "conduction_bottom_at": "zone-boundary point k = (0.5, 0.5, −0.5)", "least_direct_gap_eV": 5.46, "least_direct_gap_at": "zone-boundary point k = (0.5, 0.5, −0.5)", "band_gap_with_spin_orbit_eV": 5.35, "least_direct_gap_with_spin_orbit_eV": 5.44}, "structure": {"cell": {"a": 8.797, "b": 5.647, "c": 9.229, "beta": 114.61}, "sites": [["Zn", "4a", 0, 0.238, 0], ["Sb", "4a", 0.2246, 0.2395, 0.7405], ["F", "4a", 0.1389, 0.4099, 0.1988], ["F", "4a", 0.2017, 0.2023, 0.9589], ["F", "4a", 0.3355, 0.3173, 0.5858], ["F", "4a", 0.4047, 0.0273, 0.3334], ["F", "4a", 0.4235, 0.42, 0.8849]], "relaxed_in": "r²SCAN", "starting_structure": "a calculated one from the Alexandria database"}, "ground_state": {"method": "r²SCAN", "program": "dft", "energy_above_hull_meV_per_atom": 74, "band_gap_eV": 4.44, "band_gap_with_spin_orbit_eV": 4.42, "magnetic_order": "none"}, "notes_on_the_results": {"notes": ["The remaining notes are on the crystal's structure and ground state.", "Another structure of this formula, one from the Materials Project in space group P2_1/c, lies 39 meV per atom below the crystal."], "on_the_method": {"known_error": "In our tests on ten ionic halides to which it gave 4 to 6 eV, HSE06 was 1.1 to 2.6 eV narrower than the measured band gap."}}, "run_times": {"this_property": ["HSE06 single point with band energies, 2 runs (14 atoms): 11 s (30 k-points, bands at 4 k-points) and 20 s (24 k-points, bands at 1 k-point) on 16 vCPUs.", "HSE06+SOC single point with band energies (14 atoms, 24 k-points, bands at 1 k-point): 2.3 min on 16 vCPUs (Intel Xeon).", "Together these used 45 vCPU-minutes."]}}